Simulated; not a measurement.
{"material": "amorphous Si₀.₇Ga₀.₃O₁.₁₃N₀.₄₈ on GaN", "family": "amorphous insulators on GaN and silicon carbide", "design": {"channel": "GaN", "host": "Si", "guest": "Ga", "share": 0.3, "nitrogen": 0.3}, "what": "one periodic stack of amorphous Si₀.₇Ga₀.₃O₁.₁₃N₀.₄₈ and GaN(0001), with two interfaces", "formula": "Ga135H18N147O61Si35", "method": "Quenched from the melt with the learned potential PET-MAD, and partly relaxed in r²SCAN with the channel's inner planes held. The barriers use this stack's line-up, HSE06 edges for the channel, and dielectric-dependent PBE0 edges for the vibrating glass. The channel is two mirrored halves, whose backs are capped with hydrogen and face each other across a gap.", "check_against_measurements": {"summary": "Barriers for holes were compared with 18 photoemission values from three groups, mostly of simple oxides on GaN. A change of insulator within one group's values was 0.63 eV off, against 1.03 eV for predicting no change, but among the metal oxides alone it was hardly better than predicting no change. Barriers for electrons failed the same check (1.6 eV off, no better than no change), and oxynitrides, the interface's own dipole and the other properties are unchecked.", "properties": {"barrier for holes": {"bar": "missed, with an error in a change of 0.63 eV, where 0.5 was allowed and predicting no change gives 1.03", "least_change_taken_as_resolved": "0.65 eV"}}, "failed": {"barrier for electrons": "an error in a change of 1.63 eV, against a bar of 0.50 and 1.60 for predicting no change"}}, "known_limit": "Against 12 measured cases on GaN and SiC, ten of this method's conduction edges were within about 0.8 eV, as often high as low. MgO's was about 3 eV too low, and that of an oxide of Al and Ti 1.5 eV too high. So a change in the barrier for electrons between insulators was no better than predicting none.", "caveats": ["By our own rule, a cell is partly crystallised if its cations' strongest Bragg peak is over half a perfect crystal's. Glassy ones have 0.15 to 0.4 of it, and some lie between.", "The hybrid's gaps of these glasses can miss those of real films by about 2 eV either way. Silica's is 9.9 eV against a measured 8.9 (Afanas'ev and Stesmans, 2000), and MgO's barriers on GaN are 2.3 eV for holes and 0.1 for electrons, against a measured 1.2 and 2.8 (Supardan and colleagues, 2019)."], "against_photoemission": "This very pair wasn't compared. In the check's SiO₂ on GaN, the barrier for holes is within 0.1 eV of the median of 2 series of measurements (whose values span 1.2 eV). Nitrogen moves the valence edge, and this design may miss by another amount.", "quench_ps": 13.8, "partly_crystallised": false, "strongest_bragg_peak_of_the_cations": 0.167, "barriers_ev": {"electrons": 1.877, "holes": 0.962}, "r2scan_gap_at_one_k_point_ev": 0.064, "largest_force_left_ev_angstrom": 0.077, "structure_from_learned_potential": {"lattice_angstrom": [[9.567, 5.524, 0.0], [-9.567, 5.524, 0.0], [0.0, 0.0, 47.675]], "sites_fractional": [["Ga", 0.008, 0.4987, 0.5894], ["Ga", 0.1627, 0.8279, 0.5869], ["Ga", 0.0027, 0.9961, 0.5873], ["Ga", 0.1675, 0.3302, 0.5865], ["Ga", 0.3402, 0.6767, 0.5873], ["Ga", 0.3347, 0.1682, 0.5845], ["Ga", 0.498, 0.507, 0.588], ["Ga", 0.6698, 0.8361, 0.5895], ["Ga", 0.5015, 0.0106, 0.5894], ["Ga", 0.671, 0.3392, 0.5866], ["Ga", 0.8307, 0.6668, 0.5884], ["Ga", 0.8309, 0.1619, 0.5906], ["N", 0.1676, 0.665, 0.5748], ["N", 0.3298, 0.9978, 0.5752], ["N", 0.1684, 0.1657, 0.5735], ["N", 0.3295, 0.5015, 0.5746], ["N", 0.5067, 0.8459, 0.5747], ["N", 0.5025, 0.3385, 0.5754], ["N", 0.667, 0.6682, 0.5746], ["N", 0.837, 0.0004, 0.5756], ["N", 0.6692, 0.1717, 0.5755], ["N", 0.8404, 0.5018, 0.5765], ["N", 0.9977, 0.8278, 0.5738], ["N", 0.998, 0.3291, 0.5761], ["Ga", 0.1668, 0.666, 0.5337], ["Ga", 0.3332, 0.9986, 0.5335], ["Ga", 0.1661, 0.1662, 0.5328], ["Ga", 0.3328, 0.5003, 0.5336], ["Ga", 0.5016, 0.8353, 0.5341], ["Ga", 0.5009, 0.3351, 0.5334], ["Ga", 0.6671, 0.6677, 0.5339], ["Ga", 0.8332, 0.9999, 0.5344], ["Ga", 0.6672, 0.1665, 0.5341], ["Ga", 0.8353, 0.501, 0.5341], ["Ga", 0.9994, 0.8326, 0.5333], ["Ga", 0.999, 0.3323, 0.5343], ["N", 0.0, 0.5, 0.5206], ["N", 0.1667, 0.8333, 0.5206], ["N", 0.0, 0.0, 0.5206], ["N", 0.1667, 0.3333, 0.5206], ["N", 0.3333, 0.6667, 0.5206], ["N", 0.3333, 0.1667, 0.5206], ["N", 0.5, 0.5, 0.5206], ["N", 0.6667, 0.8333, 0.5206], ["N", 0.5, 0.0, 0.5206], ["N", 0.6667, 0.3333, 0.5206], ["N", 0.8333, 0.6667, 0.5206], ["N", 0.8333, 0.1667, 0.5206], ["Ga", 0.0, 0.5, 0.4796], ["Ga", 0.1667, 0.8333, 0.4796], ["Ga", 0.0, 0.0, 0.4796], ["Ga", 0.1667, 0.3333, 0.4796], ["Ga", 0.3333, 0.6667, 0.4796], ["Ga", 0.3333, 0.1667, 0.4796], ["Ga", 0.5, 0.5, 0.4796], ["Ga", 0.6667, 0.8333, 0.4796], ["Ga", 0.5, 0.0, 0.4796], ["Ga", 0.6667, 0.3333, 0.4796], ["Ga", 0.8333, 0.6667, 0.4796], ["Ga", 0.8333, 0.1667, 0.4796], ["N", 0.1667, 0.6667, 0.4661], ["N", 0.3333, 1.0, 0.4661], ["N", 0.1667, 0.1667, 0.4661], ["N", 0.3333, 0.5, 0.4661], ["N", 0.5, 0.8333, 0.4661], ["N", 0.5, 0.3333, 0.4661], ["N", 0.6667, 0.6667, 0.4661], ["N", 0.8333, 1.0, 0.4661], ["N", 0.6667, 0.1667, 0.4661], ["N", 0.8333, 0.5, 0.4661], ["N", 0.0, 0.8333, 0.4661], ["N", 1.0, 0.3333, 0.4661], ["Ga", 0.1667, 0.6667, 0.4251], ["Ga", 0.3333, 1.0, 0.4251], ["Ga", 0.1667, 0.1667, 0.4251], ["Ga", 0.3333, 0.5, 0.4251], ["Ga", 0.5, 0.8333, 0.4251], ["Ga", 0.5, 0.3333, 0.4251], ["Ga", 0.6667, 0.6667, 0.4251], ["Ga", 0.8333, 1.0, 0.4251], ["Ga", 0.6667, 0.1667, 0.4251], ["Ga", 0.8333, 0.5, 0.4251], ["Ga", 0.0, 0.8333, 0.4251], ["Ga", 1.0, 0.3333, 0.4251], ["N", 0.0, 0.5, 0.4117], ["N", 0.1667, 0.8333, 0.4117], ["N", 0.0, 0.0, 0.4117], ["N", 0.1667, 0.3333, 0.4117], ["N", 0.3333, 0.6667, 0.4117], ["N", 0.3333, 0.1667, 0.4117], ["N", 0.5, 0.5, 0.4117], ["N", 0.6667, 0.8333, 0.4117], ["N", 0.5, 0.0, 0.4117], ["N", 0.6667, 0.3333, 0.4117], ["N", 0.8333, 0.6667, 0.4117], ["N", 0.8333, 0.1667, 0.4117], ["Ga", 0.0, 0.5, 0.3706], ["Ga", 0.1667, 0.8333, 0.3706], ["Ga", 0.0, 0.0, 0.3706], ["Ga", 0.1667, 0.3333, 0.3706], ["Ga", 0.3333, 0.6667, 0.3706], ["Ga", 0.3333, 0.1667, 0.3706], ["Ga", 0.5, 0.5, 0.3706], ["Ga", 0.6667, 0.8333, 0.3706], ["Ga", 0.5, 0.0, 0.3706], ["Ga", 0.6667, 0.3333, 0.3706], ["Ga", 0.8333, 0.6667, 0.3706], ["Ga", 0.8333, 0.1667, 0.3706], ["N", 0.1667, 0.6667, 0.3572], ["N", 0.3333, 1.0, 0.3572], ["N", 0.1667, 0.1667, 0.3572], ["N", 0.3333, 0.5, 0.3572], ["N", 0.5, 0.8333, 0.3572], ["N", 0.5, 0.3333, 0.3572], ["N", 0.6667, 0.6667, 0.3572], ["N", 0.8333, 1.0, 0.3572], ["N", 0.6667, 0.1667, 0.3572], ["N", 0.8333, 0.5, 0.3572], ["N", 0.0, 0.8333, 0.3572], ["N", 1.0, 0.3333, 0.3572], ["H", 0.3333, 1.0, 0.3358], ["H", 0.1667, 0.1667, 0.3358], ["H", 0.3333, 0.5, 0.3358], ["H", 0.5, 0.8333, 0.3358], ["H", 0.6667, 0.6667, 0.3358], ["H", 0.6667, 0.1667, 0.3358], ["H", 0.8333, 0.5, 0.3358], ["H", 0.0, 0.8333, 0.3358], ["H", 1.0, 0.3333, 0.3358], ["Ga", 0.0092, 0.4979, 0.0016], ["Ga", 0.1723, 0.8357, 0.9979], ["Ga", 0.0007, 0.997, 0.0002], ["Ga", 0.1753, 0.3343, 0.0018], ["Ga", 0.3376, 0.6625, 0.0052], ["Ga", 0.3423, 0.1677, 0.9991], ["Ga", 0.5156, 0.4951, 0.9988], ["Ga", 0.6673, 0.8287, 0.0022], ["Ga", 0.503, 0.995, 0.0015], ["Ga", 0.6853, 0.3279, 0.9976], ["Ga", 0.8511, 0.6696, 0.0001], ["Ga", 0.8415, 0.1619, 0.0025], ["N", 0.1706, 0.6683, 0.0133], ["N", 0.3382, 0.0007, 0.0122], ["N", 0.1729, 0.1642, 0.0118], ["N", 0.3498, 0.4997, 0.014], ["N", 0.5013, 0.8319, 0.0158], ["N", 0.5126, 0.3288, 0.0118], ["N", 0.6782, 0.663, 0.0115], ["N", 0.8345, 0.9935, 0.0146], ["N", 0.6707, 0.1597, 0.0132], ["N", 0.8425, 0.5001, 0.0132], ["N", 0.0089, 0.8351, 0.0136], ["N", 0.0085, 0.3335, 0.0151], ["Ga", 0.1661, 0.6674, 0.0549], ["Ga", 0.3334, 0.9998, 0.0542], ["Ga", 0.1674, 0.1657, 0.0543], ["Ga", 0.3359, 0.4993, 0.0553], ["Ga", 0.5006, 0.8342, 0.0561], ["Ga", 0.5018, 0.3325, 0.0539], ["Ga", 0.668, 0.6654, 0.0543], ["Ga", 0.8336, 0.9993, 0.0553], ["Ga", 0.6669, 0.1664, 0.0547], ["Ga", 0.8339, 0.4998, 0.0545], ["Ga", 0.0011, 0.8334, 0.0546], ["Ga", 0.001, 0.3338, 0.0556], ["N", 0.0, 0.5, 0.0679], ["N", 0.1667, 0.8333, 0.0679], ["N", 0.0, 0.0, 0.0679], ["N", 0.1667, 0.3333, 0.0679], ["N", 0.3333, 0.6667, 0.0679], ["N", 0.3333, 0.1667, 0.0679], ["N", 0.5, 0.5, 0.0679], ["N", 0.6667, 0.8333, 0.0679], ["N", 0.5, 0.0, 0.0679], ["N", 0.6667, 0.3333, 0.0679], ["N", 0.8333, 0.6667, 0.0679], ["N", 0.8333, 0.1667, 0.0679], ["Ga", 0.0, 0.5, 0.109], ["Ga", 0.1667, 0.8333, 0.109], ["Ga", 0.0, 0.0, 0.109], ["Ga", 0.1667, 0.3333, 0.109], ["Ga", 0.3333, 0.6667, 0.109], ["Ga", 0.3333, 0.1667, 0.109], ["Ga", 0.5, 0.5, 0.109], ["Ga", 0.6667, 0.8333, 0.109], ["Ga", 0.5, 0.0, 0.109], ["Ga", 0.6667, 0.3333, 0.109], ["Ga", 0.8333, 0.6667, 0.109], ["Ga", 0.8333, 0.1667, 0.109], ["N", 0.1667, 0.6667, 0.1224], ["N", 0.3333, 1.0, 0.1224], ["N", 0.1667, 0.1667, 0.1224], ["N", 0.3333, 0.5, 0.1224], ["N", 0.5, 0.8333, 0.1224], ["N", 0.5, 0.3333, 0.1224], ["N", 0.6667, 0.6667, 0.1224], ["N", 0.8333, 1.0, 0.1224], ["N", 0.6667, 0.1667, 0.1224], ["N", 0.8333, 0.5, 0.1224], ["N", 0.0, 0.8333, 0.1224], ["N", 1.0, 0.3333, 0.1224], ["Ga", 0.1667, 0.6667, 0.1634], ["Ga", 0.3333, 1.0, 0.1634], ["Ga", 0.1667, 0.1667, 0.1634], ["Ga", 0.3333, 0.5, 0.1634], ["Ga", 0.5, 0.8333, 0.1634], ["Ga", 0.5, 0.3333, 0.1634], ["Ga", 0.6667, 0.6667, 0.1634], ["Ga", 0.8333, 1.0, 0.1634], ["Ga", 0.6667, 0.1667, 0.1634], ["Ga", 0.8333, 0.5, 0.1634], ["Ga", 0.0, 0.8333, 0.1634], ["Ga", 1.0, 0.3333, 0.1634], ["N", 0.0, 0.5, 0.1769], ["N", 0.1667, 0.8333, 0.1769], ["N", 0.0, 0.0, 0.1769], ["N", 0.1667, 0.3333, 0.1769], ["N", 0.3333, 0.6667, 0.1769], ["N", 0.3333, 0.1667, 0.1769], ["N", 0.5, 0.5, 0.1769], ["N", 0.6667, 0.8333, 0.1769], ["N", 0.5, 0.0, 0.1769], ["N", 0.6667, 0.3333, 0.1769], ["N", 0.8333, 0.6667, 0.1769], ["N", 0.8333, 0.1667, 0.1769], ["Ga", 0.0, 0.5, 0.2179], ["Ga", 0.1667, 0.8333, 0.2179], ["Ga", 0.0, 0.0, 0.2179], ["Ga", 0.1667, 0.3333, 0.2179], ["Ga", 0.3333, 0.6667, 0.2179], ["Ga", 0.3333, 0.1667, 0.2179], ["Ga", 0.5, 0.5, 0.2179], ["Ga", 0.6667, 0.8333, 0.2179], ["Ga", 0.5, 0.0, 0.2179], ["Ga", 0.6667, 0.3333, 0.2179], ["Ga", 0.8333, 0.6667, 0.2179], ["Ga", 0.8333, 0.1667, 0.2179], ["N", 0.1667, 0.6667, 0.2313], ["N", 0.3333, 1.0, 0.2313], ["N", 0.1667, 0.1667, 0.2313], ["N", 0.3333, 0.5, 0.2313], ["N", 0.5, 0.8333, 0.2313], ["N", 0.5, 0.3333, 0.2313], ["N", 0.6667, 0.6667, 0.2313], ["N", 0.8333, 1.0, 0.2313], ["N", 0.6667, 0.1667, 0.2313], ["N", 0.8333, 0.5, 0.2313], ["N", 0.0, 0.8333, 0.2313], ["N", 1.0, 0.3333, 0.2313], ["H", 0.3333, 1.0, 0.2527], ["H", 0.1667, 0.1667, 0.2527], ["H", 0.3333, 0.5, 0.2527], ["H", 0.5, 0.8333, 0.2527], ["H", 0.6667, 0.6667, 0.2527], ["H", 0.6667, 0.1667, 0.2527], ["H", 0.8333, 0.5, 0.2527], ["H", 0.0, 0.8333, 0.2527], ["H", 1.0, 0.3333, 0.2527], ["Si", 0.4534, 0.3216, 0.9363], ["Ga", 0.1874, 0.6517, 0.6465], ["O", 0.6631, 0.0721, 0.8412], ["Si", 0.7505, 0.5277, 0.6485], ["N", 0.5352, 0.1311, 0.7415], ["N", 0.4936, 0.0669, 0.6292], ["Ga", 0.9952, 0.302, 0.6435], ["Si", 0.6503, 0.7445, 0.796], ["O", 0.1672, 0.2516, 0.7202], ["O", 0.3767, 0.1743, 0.9562], ["N", 0.2053, 0.6657, 0.8583], ["O", 0.5644, 0.9316, 0.6759], ["O", 0.1327, 0.7842, 0.6274], ["Si", 0.312, 0.3201, 0.7365], ["Si", 0.7145, 0.1305, 0.872], ["O", 0.7082, 0.2694, 0.8785], ["Si", 0.4968, 0.2136, 0.6409], ["Si", 0.4715, 0.7977, 0.9523], ["N", 0.7611, 0.3419, 0.9603], ["O", 0.3923, 0.5089, 0.8678], ["O", 0.4973, 0.2405, 0.6746], ["Ga", 0.4253, 0.3774, 0.8419], ["Si", 0.5583, 0.3877, 0.6935], ["O", 0.0233, 0.8366, 0.6723], ["N", 0.1741, 0.8566, 0.9582], ["O", 0.2693, 0.025, 0.7919], ["O", 0.3238, 0.4412, 0.7568], ["O", 0.5642, 0.4488, 0.9578], ["O", 0.2154, 0.3764, 0.9647], ["O", 0.1288, 0.3154, 0.8811], ["O", 0.4385, 0.3772, 0.7139], ["N", 0.0709, 0.6973, 0.906], ["O", 0.8321, 0.6849, 0.7125], ["N", 0.8254, 0.1626, 0.6308], ["Ga", 0.3301, 0.0105, 0.7534], ["O", 0.4667, 0.8022, 0.8406], ["Ga", 0.7098, 0.993, 0.6471], ["O", 0.0501, 0.4842, 0.6297], ["N", 0.7969, 0.7584, 0.7774], ["N", 0.0525, 0.0923, 0.7875], ["Si", 0.8936, 0.6829, 0.7895], ["N", 0.4811, 0.7091, 0.7825], ["Si", 0.4964, 0.6797, 0.6386], ["O", 0.1429, 0.2686, 0.6255], ["Si", 0.3993, 0.7439, 0.7541], ["O", 0.8817, 0.1817, 0.9651], ["N", 0.2229, 0.624, 0.7554], ["Si", 0.9214, 0.9613, 0.9314], ["Si", 0.2366, 0.1627, 0.7906], ["O", 0.466, 0.9429, 0.9606], ["O", 0.0035, 0.5827, 0.719], ["N", 0.6965, 0.4041, 0.7139], ["N", 0.0553, 0.9837, 0.6252], ["O", 0.7635, 0.92, 0.9248], ["Si", 0.9952, 0.2154, 0.7854], ["O", 0.7762, 0.2063, 0.7101], ["O", 0.6463, 0.0849, 0.7898], ["Ga", 0.8334, 0.088, 0.7265], ["Ga", 0.2078, 0.8225, 0.876], ["Ga", 0.2865, 0.0968, 0.8746], ["O", 0.3126, 0.9894, 0.9024], ["O", 0.0176, 0.1076, 0.9149], ["Ga", 0.8954, 0.6703, 0.8893], ["O", 0.0458, 0.4729, 0.9597], ["N", 0.6102, 0.6318, 0.8241], ["Si", 0.8932, 0.3161, 0.95], ["Si", 0.0767, 0.1815, 0.6923], ["O", 0.8497, 0.6919, 0.8553], ["Si", 0.1736, 0.145, 0.6375], ["Ga", 0.9211, 0.8593, 0.6989], ["Si", 0.2914, 0.4035, 0.8932], ["O", 0.9009, 0.6586, 0.9589], ["N", 0.8466, 0.6724, 0.6286], ["N", 0.292, 0.7717, 0.6775], ["Ga", 0.407, 0.9005, 0.6488], ["N", 0.3624, 0.7133, 0.6267], ["Si", 0.6675, 0.2446, 0.7218], ["O", 0.593, 0.7844, 0.967], ["Ga", 0.3364, 0.9941, 0.9411], ["Si", 0.2067, 0.4985, 0.9487], ["Si", 0.7386, 0.0596, 0.8134], ["Si", 0.4413, 0.772, 0.6891], ["Si", 0.1794, 0.8976, 0.8162], ["O", 0.0423, 0.2948, 0.6793], ["N", 0.9265, 0.0273, 0.7018], ["O", 0.4843, 0.5396, 0.6253], ["O", 0.653, 0.7861, 0.8799], ["Si", 0.1022, 0.6759, 0.7459], ["O", 0.4511, 0.7497, 0.7222], ["O", 0.6464, 0.3659, 0.6296], ["N", 0.7632, 0.9202, 0.8072], ["N", 0.2387, 0.5128, 0.9145], ["Si", 0.0081, 0.8189, 0.6391], ["O", 0.9247, 0.2025, 0.7556], ["O", 0.4757, 0.6626, 0.6729], ["Ga", 0.7521, 0.4875, 0.9433], ["O", 0.8945, 0.1922, 0.8119], ["O", 0.4829, 0.7875, 0.9193], ["Si", 0.6345, 0.8766, 0.9032], ["N", 0.7586, 0.5131, 0.9057], ["O", 0.4227, 0.8989, 0.7633], ["O", 0.6224, 0.0128, 0.895], ["O", 0.3553, 0.3714, 0.922], ["O", 0.9595, 0.9626, 0.9634], ["O", 0.9807, 0.6347, 0.7697], ["O", 0.3446, 0.1993, 0.6275], ["O", 0.1812, 0.8461, 0.7402], ["Si", 0.9871, 0.217, 0.8977], ["O", 0.9353, 0.306, 0.9175], ["Si", 0.9174, 0.9209, 0.795], ["Si", 0.5869, 0.0272, 0.7594], ["O", 0.2426, 0.7942, 0.8105], ["N", 0.3515, 0.6151, 0.8022], ["Si", 0.8592, 0.5567, 0.7047], ["N", 0.6518, 0.8259, 0.6293], ["N", 0.01, 0.8377, 0.8065], ["O", 0.3032, 0.1902, 0.7561], ["O", 0.1764, 0.1517, 0.6713], ["O", 0.8686, 0.1471, 0.8743], ["N", 0.607, 0.4259, 0.8556], ["Si", 0.648, 0.3737, 0.8862], ["Ga", 0.5297, 0.6861, 0.8528], ["Ga", 0.1495, 0.5772, 0.8922], ["N", 0.2114, 0.9517, 0.8503], ["O", 0.8632, 0.5246, 0.6708], ["O", 0.5269, 0.2822, 0.9109], ["O", 0.3233, 0.2688, 0.8751], ["N", 0.3183, 0.2826, 0.813], ["O", 0.1107, 0.3779, 0.7902], ["Si", 0.036, 0.7654, 0.9375], ["O", 0.6257, 0.5112, 0.6701], ["O", 0.9609, 0.8419, 0.9183], ["Si", 0.3115, 0.7137, 0.8279], ["Si", 0.7182, 0.5732, 0.8369], ["Si", 0.2437, 0.504, 0.7762], ["O", 0.7964, 0.55, 0.8097], ["O", 0.3197, 0.6584, 0.9635], ["O", 0.6701, 0.9642, 0.7437]]}, "structure_after_r2scan": {"lattice_angstrom": [[9.567, 5.524, 0.0], [-9.567, 5.524, 0.0], [0.0, 0.0, 47.675]], "sites_fractional": [["Ga", 0.0043, 0.4994, 0.5895], ["Ga", 0.1592, 0.8287, 0.5875], ["Ga", 0.0, 0.9973, 0.5874], ["Ga", 0.1645, 0.3314, 0.5867], ["Ga", 0.3365, 0.6778, 0.5877], ["Ga", 0.3314, 0.1688, 0.5852], ["Ga", 0.4947, 0.5084, 0.5883], ["Ga", 0.6666, 0.8371, 0.59], ["Ga", 0.4987, 0.0116, 0.59], ["Ga", 0.6678, 0.3398, 0.5872], ["Ga", 0.8278, 0.6678, 0.5887], ["Ga", 0.8282, 0.1624, 0.5908], ["N", 0.1641, 0.6662, 0.5749], ["N", 0.3269, 0.9986, 0.5756], ["N", 0.166, 0.167, 0.5736], ["N", 0.3265, 0.5026, 0.5747], ["N", 0.5038, 0.8465, 0.5749], ["N", 0.4993, 0.3393, 0.5758], ["N", 0.664, 0.6691, 0.5748], ["N", 0.834, 0.0007, 0.5757], ["N", 0.6663, 0.1723, 0.5758], ["N", 0.8368, 0.5025, 0.5766], ["N", 0.9952, 0.829, 0.574], ["N", 0.9956, 0.3301, 0.5761], ["Ga", 0.1664, 0.6662, 0.5338], ["Ga", 0.3329, 0.9988, 0.5338], ["Ga", 0.1659, 0.1665, 0.5329], ["Ga", 0.3324, 0.5005, 0.5337], ["Ga", 0.5014, 0.8356, 0.5342], ["Ga", 0.5004, 0.3351, 0.5337], ["Ga", 0.6667, 0.6678, 0.534], ["Ga", 0.8327, 0.9998, 0.5345], ["Ga", 0.6667, 0.1666, 0.5342], ["Ga", 0.8346, 0.501, 0.5343], ["Ga", 0.9992, 0.8325, 0.5335], ["Ga", 0.9986, 0.3325, 0.5344], ["N", 0.0, 0.5, 0.5206], ["N", 0.1667, 0.8333, 0.5206], ["N", 0.0, 0.0, 0.5206], ["N", 0.1667, 0.3333, 0.5206], ["N", 0.3333, 0.6667, 0.5206], ["N", 0.3333, 0.1667, 0.5206], ["N", 0.5, 0.5, 0.5206], ["N", 0.6667, 0.8333, 0.5206], ["N", 0.5, 0.0, 0.5206], ["N", 0.6667, 0.3333, 0.5206], ["N", 0.8333, 0.6667, 0.5206], ["N", 0.8333, 0.1667, 0.5206], ["Ga", 0.0, 0.5, 0.4796], ["Ga", 0.1667, 0.8333, 0.4796], ["Ga", 0.0, 0.0, 0.4796], ["Ga", 0.1667, 0.3333, 0.4796], ["Ga", 0.3333, 0.6667, 0.4796], ["Ga", 0.3333, 0.1667, 0.4796], ["Ga", 0.5, 0.5, 0.4796], ["Ga", 0.6667, 0.8333, 0.4796], ["Ga", 0.5, 0.0, 0.4796], ["Ga", 0.6667, 0.3333, 0.4796], ["Ga", 0.8333, 0.6667, 0.4796], ["Ga", 0.8333, 0.1667, 0.4796], ["N", 0.1667, 0.6667, 0.4661], ["N", 0.3333, 1.0, 0.4661], ["N", 0.1667, 0.1667, 0.4661], ["N", 0.3333, 0.5, 0.4661], ["N", 0.5, 0.8333, 0.4661], ["N", 0.5, 0.3333, 0.4661], ["N", 0.6667, 0.6667, 0.4661], ["N", 0.8333, 1.0, 0.4661], ["N", 0.6667, 0.1667, 0.4661], ["N", 0.8333, 0.5, 0.4661], ["N", 0.0, 0.8333, 0.4661], ["N", 1.0, 0.3333, 0.4661], ["Ga", 0.1667, 0.6667, 0.4251], ["Ga", 0.3333, 1.0, 0.4251], ["Ga", 0.1667, 0.1667, 0.4251], ["Ga", 0.3333, 0.5, 0.4251], ["Ga", 0.5, 0.8333, 0.4251], ["Ga", 0.5, 0.3333, 0.4251], ["Ga", 0.6667, 0.6667, 0.4251], ["Ga", 0.8333, 1.0, 0.4251], ["Ga", 0.6667, 0.1667, 0.4251], ["Ga", 0.8333, 0.5, 0.4251], ["Ga", 0.0, 0.8333, 0.4251], ["Ga", 1.0, 0.3333, 0.4251], ["N", 0.0, 0.5, 0.4117], ["N", 0.1667, 0.8333, 0.4117], ["N", 0.0, 0.0, 0.4117], ["N", 0.1667, 0.3333, 0.4117], ["N", 0.3333, 0.6667, 0.4117], ["N", 0.3333, 0.1667, 0.4117], ["N", 0.5, 0.5, 0.4117], ["N", 0.6667, 0.8333, 0.4117], ["N", 0.5, 0.0, 0.4117], ["N", 0.6667, 0.3333, 0.4117], ["N", 0.8333, 0.6667, 0.4117], ["N", 0.8333, 0.1667, 0.4117], ["Ga", 0.0, 0.5, 0.3706], ["Ga", 0.1667, 0.8333, 0.3706], ["Ga", 0.0, 0.0, 0.3706], ["Ga", 0.1667, 0.3333, 0.3706], ["Ga", 0.3333, 0.6667, 0.3706], ["Ga", 0.3333, 0.1667, 0.3706], ["Ga", 0.5, 0.5, 0.3706], ["Ga", 0.6667, 0.8333, 0.3706], ["Ga", 0.5, 0.0, 0.3706], ["Ga", 0.6667, 0.3333, 0.3706], ["Ga", 0.8333, 0.6667, 0.3706], ["Ga", 0.8333, 0.1667, 0.3706], ["N", 0.1667, 0.6667, 0.3572], ["N", 0.3333, 1.0, 0.3572], ["N", 0.1667, 0.1667, 0.3572], ["N", 0.3333, 0.5, 0.3572], ["N", 0.5, 0.8333, 0.3572], ["N", 0.5, 0.3333, 0.3572], ["N", 0.6667, 0.6667, 0.3572], ["N", 0.8333, 1.0, 0.3572], ["N", 0.6667, 0.1667, 0.3572], ["N", 0.8333, 0.5, 0.3572], ["N", 0.0, 0.8333, 0.3572], ["N", 1.0, 0.3333, 0.3572], ["H", 0.3333, 1.0, 0.3358], ["H", 0.1667, 0.1667, 0.3358], ["H", 0.3333, 0.5, 0.3358], ["H", 0.5, 0.8333, 0.3358], ["H", 0.6667, 0.6667, 0.3358], ["H", 0.6667, 0.1667, 0.3358], ["H", 0.8333, 0.5, 0.3358], ["H", 0.0, 0.8333, 0.3358], ["H", 1.0, 0.3333, 0.3358], ["Ga", 0.0047, 0.4978, 0.0016], ["Ga", 0.1668, 0.8353, 0.9976], ["Ga", 0.9963, 0.9971, 0.9997], ["Ga", 0.1706, 0.3341, 0.0017], ["Ga", 0.3334, 0.6622, 0.0051], ["Ga", 0.3378, 0.1681, 0.9986], ["Ga", 0.5089, 0.4946, 0.998], ["Ga", 0.662, 0.8277, 0.0017], ["Ga", 0.4983, 0.9952, 0.0011], ["Ga", 0.6794, 0.3282, 0.9976], ["Ga", 0.8451, 0.6685, 0.9997], ["Ga", 0.8369, 0.1621, 0.002], ["N", 0.1666, 0.6682, 0.0132], ["N", 0.3335, 0.0005, 0.012], ["N", 0.1686, 0.1641, 0.0117], ["N", 0.3447, 0.4993, 0.0139], ["N", 0.4971, 0.832, 0.0156], ["N", 0.5085, 0.3292, 0.0116], ["N", 0.673, 0.6624, 0.0114], ["N", 0.8301, 0.9934, 0.0141], ["N", 0.6667, 0.16, 0.0131], ["N", 0.8386, 0.5, 0.0131], ["N", 0.0036, 0.8348, 0.0132], ["N", 0.0037, 0.3328, 0.015], ["Ga", 0.1655, 0.6675, 0.0549], ["Ga", 0.3328, 1.0, 0.054], ["Ga", 0.1669, 0.1658, 0.0541], ["Ga", 0.3355, 0.4994, 0.0551], ["Ga", 0.5002, 0.8342, 0.056], ["Ga", 0.5013, 0.3327, 0.0537], ["Ga", 0.6673, 0.6653, 0.054], ["Ga", 0.8331, 0.9992, 0.055], ["Ga", 0.6663, 0.1663, 0.0545], ["Ga", 0.8334, 0.4999, 0.0545], ["Ga", 0.0004, 0.8334, 0.0543], ["Ga", 0.0005, 0.3336, 0.0555], ["N", 0.0, 0.5, 0.0679], ["N", 0.1667, 0.8333, 0.0679], ["N", 0.0, 0.0, 0.0679], ["N", 0.1667, 0.3333, 0.0679], ["N", 0.3333, 0.6667, 0.0679], ["N", 0.3333, 0.1667, 0.0679], ["N", 0.5, 0.5, 0.0679], ["N", 0.6667, 0.8333, 0.0679], ["N", 0.5, 0.0, 0.0679], ["N", 0.6667, 0.3333, 0.0679], ["N", 0.8333, 0.6667, 0.0679], ["N", 0.8333, 0.1667, 0.0679], ["Ga", 0.0, 0.5, 0.109], ["Ga", 0.1667, 0.8333, 0.109], ["Ga", 0.0, 0.0, 0.109], ["Ga", 0.1667, 0.3333, 0.109], ["Ga", 0.3333, 0.6667, 0.109], ["Ga", 0.3333, 0.1667, 0.109], ["Ga", 0.5, 0.5, 0.109], ["Ga", 0.6667, 0.8333, 0.109], ["Ga", 0.5, 0.0, 0.109], ["Ga", 0.6667, 0.3333, 0.109], ["Ga", 0.8333, 0.6667, 0.109], ["Ga", 0.8333, 0.1667, 0.109], ["N", 0.1667, 0.6667, 0.1224], ["N", 0.3333, 1.0, 0.1224], ["N", 0.1667, 0.1667, 0.1224], ["N", 0.3333, 0.5, 0.1224], ["N", 0.5, 0.8333, 0.1224], ["N", 0.5, 0.3333, 0.1224], ["N", 0.6667, 0.6667, 0.1224], ["N", 0.8333, 1.0, 0.1224], ["N", 0.6667, 0.1667, 0.1224], ["N", 0.8333, 0.5, 0.1224], ["N", 0.0, 0.8333, 0.1224], ["N", 1.0, 0.3333, 0.1224], ["Ga", 0.1667, 0.6667, 0.1634], ["Ga", 0.3333, 1.0, 0.1634], ["Ga", 0.1667, 0.1667, 0.1634], ["Ga", 0.3333, 0.5, 0.1634], ["Ga", 0.5, 0.8333, 0.1634], ["Ga", 0.5, 0.3333, 0.1634], ["Ga", 0.6667, 0.6667, 0.1634], ["Ga", 0.8333, 1.0, 0.1634], ["Ga", 0.6667, 0.1667, 0.1634], ["Ga", 0.8333, 0.5, 0.1634], ["Ga", 0.0, 0.8333, 0.1634], ["Ga", 1.0, 0.3333, 0.1634], ["N", 0.0, 0.5, 0.1769], ["N", 0.1667, 0.8333, 0.1769], ["N", 0.0, 0.0, 0.1769], ["N", 0.1667, 0.3333, 0.1769], ["N", 0.3333, 0.6667, 0.1769], ["N", 0.3333, 0.1667, 0.1769], ["N", 0.5, 0.5, 0.1769], ["N", 0.6667, 0.8333, 0.1769], ["N", 0.5, 0.0, 0.1769], ["N", 0.6667, 0.3333, 0.1769], ["N", 0.8333, 0.6667, 0.1769], ["N", 0.8333, 0.1667, 0.1769], ["Ga", 0.0, 0.5, 0.2179], ["Ga", 0.1667, 0.8333, 0.2179], ["Ga", 0.0, 0.0, 0.2179], ["Ga", 0.1667, 0.3333, 0.2179], ["Ga", 0.3333, 0.6667, 0.2179], ["Ga", 0.3333, 0.1667, 0.2179], ["Ga", 0.5, 0.5, 0.2179], ["Ga", 0.6667, 0.8333, 0.2179], ["Ga", 0.5, 0.0, 0.2179], ["Ga", 0.6667, 0.3333, 0.2179], ["Ga", 0.8333, 0.6667, 0.2179], ["Ga", 0.8333, 0.1667, 0.2179], ["N", 0.1667, 0.6667, 0.2313], ["N", 0.3333, 1.0, 0.2313], ["N", 0.1667, 0.1667, 0.2313], ["N", 0.3333, 0.5, 0.2313], ["N", 0.5, 0.8333, 0.2313], ["N", 0.5, 0.3333, 0.2313], ["N", 0.6667, 0.6667, 0.2313], ["N", 0.8333, 1.0, 0.2313], ["N", 0.6667, 0.1667, 0.2313], ["N", 0.8333, 0.5, 0.2313], ["N", 0.0, 0.8333, 0.2313], ["N", 1.0, 0.3333, 0.2313], ["H", 0.3333, 1.0, 0.2527], ["H", 0.1667, 0.1667, 0.2527], ["H", 0.3333, 0.5, 0.2527], ["H", 0.5, 0.8333, 0.2527], ["H", 0.6667, 0.6667, 0.2527], ["H", 0.6667, 0.1667, 0.2527], ["H", 0.8333, 0.5, 0.2527], ["H", 0.0, 0.8333, 0.2527], ["H", 1.0, 0.3333, 0.2527], ["Si", 0.4341, 0.3203, 0.9357], ["Ga", 0.18, 0.6558, 0.647], ["O", 0.642, 0.0751, 0.8417], ["Si", 0.7393, 0.5319, 0.6491], ["N", 0.5165, 0.1376, 0.7419], ["N", 0.4893, 0.0724, 0.6298], ["Ga", 0.9872, 0.3065, 0.6438], ["Si", 0.6294, 0.7487, 0.7963], ["O", 0.1485, 0.2488, 0.7207], ["O", 0.3617, 0.1741, 0.9557], ["N", 0.1794, 0.6641, 0.858], ["O", 0.5563, 0.9324, 0.6767], ["O", 0.1243, 0.7866, 0.6279], ["Si", 0.2943, 0.3237, 0.7368], ["Si", 0.6964, 0.135, 0.8724], ["O", 0.6919, 0.2751, 0.8783], ["Si", 0.4898, 0.2175, 0.6418], ["Si", 0.462, 0.7974, 0.9522], ["N", 0.7474, 0.3454, 0.9597], ["O", 0.376, 0.5142, 0.868], ["O", 0.4865, 0.2453, 0.6754], ["Ga", 0.4047, 0.3827, 0.8416], ["Si", 0.544, 0.3934, 0.694], ["O", 0.0127, 0.841, 0.6731], ["N", 0.1609, 0.8556, 0.9578], ["O", 0.248, 0.03, 0.7927], ["O", 0.3026, 0.4465, 0.756], ["O", 0.5461, 0.4479, 0.9569], ["O", 0.2032, 0.3781, 0.9647], ["O", 0.1101, 0.3254, 0.88], ["O", 0.4203, 0.3793, 0.7138], ["N", 0.0499, 0.6967, 0.9057], ["O", 0.8151, 0.6899, 0.712], ["N", 0.8219, 0.1615, 0.6308], ["Ga", 0.3096, 0.0169, 0.754], ["O", 0.4438, 0.8047, 0.8409], ["Ga", 0.706, 0.9951, 0.6487], ["O", 0.044, 0.4877, 0.6297], ["N", 0.7759, 0.7642, 0.7775], ["N", 0.0319, 0.0972, 0.7883], ["Si", 0.8717, 0.6871, 0.7892], ["N", 0.4584, 0.7117, 0.783], ["Si", 0.4884, 0.6835, 0.639], ["O", 0.1378, 0.2724, 0.6256], ["Si", 0.3803, 0.7471, 0.7543], ["O", 0.868, 0.1846, 0.9645], ["N", 0.2035, 0.6299, 0.7554], ["Si", 0.9113, 0.9689, 0.9309], ["Si", 0.2163, 0.1679, 0.7912], ["O", 0.4552, 0.9414, 0.9606], ["O", 0.9881, 0.5893, 0.7191], ["N", 0.6812, 0.411, 0.7147], ["N", 0.0491, 0.9866, 0.6255], ["O", 0.7522, 0.9263, 0.9246], ["Si", 0.9731, 0.2188, 0.7853], ["O", 0.7564, 0.21, 0.7099], ["O", 0.6179, 0.0815, 0.7903], ["Ga", 0.8129, 0.09, 0.7261], ["Ga", 0.1848, 0.8228, 0.8757], ["Ga", 0.2648, 0.0987, 0.8751], ["O", 0.2912, 0.9894, 0.9022], ["O", 0.0046, 0.1135, 0.9134], ["Ga", 0.8745, 0.6728, 0.8894], ["O", 0.0339, 0.4741, 0.9597], ["N", 0.5899, 0.6363, 0.8243], ["Si", 0.8791, 0.3192, 0.9496], ["Si", 0.0615, 0.1845, 0.6925], ["O", 0.831, 0.6912, 0.8549], ["Si", 0.1653, 0.1479, 0.6382], ["Ga", 0.9085, 0.8651, 0.6992], ["Si", 0.2728, 0.4055, 0.8929], ["O", 0.8855, 0.6604, 0.9584], ["N", 0.8388, 0.6757, 0.629], ["N", 0.2838, 0.7754, 0.6777], ["Ga", 0.4014, 0.9069, 0.6499], ["N", 0.355, 0.7172, 0.6269], ["Si", 0.651, 0.2507, 0.7226], ["O", 0.5838, 0.7836, 0.9668], ["Ga", 0.323, 0.9934, 0.9406], ["Si", 0.1944, 0.4994, 0.9486], ["Si", 0.7155, 0.0628, 0.8136], ["Si", 0.4307, 0.7733, 0.6898], ["Si", 0.1573, 0.9006, 0.8165], ["O", 0.0333, 0.3022, 0.6796], ["N", 0.9071, 0.0312, 0.7006], ["O", 0.4772, 0.5442, 0.6253], ["O", 0.641, 0.7968, 0.8789], ["Si", 0.0838, 0.683, 0.7463], ["O", 0.4362, 0.7471, 0.7228], ["O", 0.6383, 0.3705, 0.6302], ["N", 0.742, 0.9249, 0.8072], ["N", 0.224, 0.5153, 0.9144], ["Si", 0.0, 0.822, 0.6398], ["O", 0.9051, 0.2036, 0.7551], ["O", 0.4648, 0.6645, 0.6731], ["Ga", 0.7339, 0.489, 0.9429], ["O", 0.8696, 0.1977, 0.8112], ["O", 0.4719, 0.7876, 0.9191], ["Si", 0.6225, 0.8828, 0.9032], ["N", 0.7353, 0.5165, 0.9055], ["O", 0.4011, 0.9019, 0.762], ["O", 0.6076, 0.0188, 0.896], ["O", 0.3337, 0.3675, 0.9215], ["O", 0.9568, 0.9752, 0.9625], ["O", 0.9594, 0.6395, 0.7693], ["O", 0.3363, 0.2008, 0.6283], ["O", 0.1594, 0.8533, 0.7405], ["Si", 0.971, 0.2227, 0.8969], ["O", 0.9198, 0.3107, 0.917], ["Si", 0.8962, 0.9253, 0.7953], ["Si", 0.5654, 0.031, 0.7593], ["O", 0.2216, 0.7982, 0.8107], ["N", 0.3296, 0.6181, 0.8021], ["Si", 0.843, 0.5615, 0.7053], ["N", 0.6439, 0.8295, 0.6296], ["N", 0.9887, 0.8415, 0.8062], ["O", 0.2849, 0.1948, 0.7566], ["O", 0.1629, 0.1543, 0.6719], ["O", 0.8505, 0.1509, 0.8739], ["N", 0.586, 0.4274, 0.8551], ["Si", 0.6279, 0.3767, 0.8857], ["Ga", 0.5108, 0.692, 0.8531], ["Ga", 0.1332, 0.5791, 0.8924], ["N", 0.1885, 0.9548, 0.8505], ["O", 0.8496, 0.5275, 0.6715], ["O", 0.5059, 0.2817, 0.9098], ["O", 0.2981, 0.2705, 0.8742], ["N", 0.3019, 0.2953, 0.8119], ["O", 0.0872, 0.3821, 0.7894], ["Si", 0.0209, 0.7675, 0.9372], ["O", 0.6127, 0.5151, 0.6703], ["O", 0.9463, 0.846, 0.9181], ["Si", 0.2887, 0.7155, 0.8282], ["Si", 0.6972, 0.5755, 0.8366], ["Si", 0.2224, 0.5074, 0.776], ["O", 0.7728, 0.5531, 0.8088], ["O", 0.3107, 0.6583, 0.9634], ["O", 0.6492, 0.9687, 0.7434]]}, "definitions": "The barrier for holes is the channel's valence edge less the insulator's, and that for electrons is the insulator's conduction edge less the channel's. By our own rule, the glass's valence edge passes over one filled level for every 20 anions, which in oxides usually puts it 0.2 to 0.7 eV under the highest, and with nitrogen can put it further. Its conduction edge passes over up to as many empty levels that are spread over fewer than ten atoms.", "run_times": ["r²SCAN and HSE06 on the channel's crystal (4 atoms): 11 s on 16 vCPUs (Intel Xeon).", "melt, quench and vibrations of the glass with PET-MAD, 6 runs (123 atoms): 2,145 to 3,449 s each on 4 vCPUs (AMD EPYC).", "r²SCAN relaxation of the glass in the DFT code, 6 runs (123 atoms): 153 to 529 s each on 16 vCPUs (AMD EPYC, Intel Xeon).", "levels of the glass in the DFT code, once with HSE06 and twice with dielectric-dependent PBE0, 6 runs (123 atoms): 252 to 461 s each on 16 vCPUs (AMD EPYC, Intel Xeon).", "melt and quench of the insulator on the channel with PET-MAD, 10 runs (306 atoms): 658 to 2,105 s each on 16 vCPUs (AMD EPYC, Intel Xeon).", "r²SCAN relaxation of the stack in the DFT code, 10 runs (396 atoms): 363 to 963 s each on 16 vCPUs (AMD EPYC, Intel Xeon)."]}